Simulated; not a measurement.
{"title": "The resistivity that dilute O adds to PtSi", "method": "Plane-wave PAW DFT in our DFT code, at 570 eV with a Fermi–Dirac smearing of 0.1 eV. In a small cell of 64 sites, PBEsol relaxed each defect from one or more shaken starts with no symmetry, and the lowest end was searched for lower electronic and magnetic states in each functional but LAK, which is run without spin, and only where PBEsol finds no moment. A moment that gains under 0.01 eV is dropped. That form, and up to two within 0.2 eV of it, were then relaxed with their symmetry held in a large cell of 192 sites at the crystal's own lattice, which chose between them. The resistivity is that of a lone defect in the infinite metal, to all orders in the large cell's self-consistent potential (on 3×3×3 k-points), and is averaged over its equivalent sites and orientations. One at.% is one defect for each 100 of the crystal's atoms. Between the sites, a separate search in that small cell began from the host's own relaxed interstitials, with the guest in the place of a neighbouring host atom. Up to five of its lowest new ends were further starts, and were ranked in the large cell too. One is taken if it's lower by about 0.02 eV or more. Here the two lowest forms tied in that ranking, so both were solved, and the final runs' energies chose. At the Si site, a separate search in that small cell began with the guest in holes beside the empty site, or in the place of an unlike neighbour that had moved onto it. A few of its lowest new ends were further starts, and were ranked in the large cell too. One is taken if it's lower by about 0.02 eV or more. At the Si site, a lower form of another sort, with the guest well off that site or a host atom off its own, is given separately, as a pair. Its gain is from the final runs, while the energies of the next lowest ends are the relaxations', so the two can differ. r²SCAN, RPBE and LAK take the same structure, scaled to their own volume of the crystal. It's the cold, dilute limit, with no phonons, clusters or Kondo effect, and with no spin–orbit coupling unless that is named.", "our tests": "In our r²SCAN tests on about ten symmetric defects in six good metals, a denser mesh or a smearing of 0.04 eV changed the resistivity by at most 2%, and a cell of half the size by at most 4% (or 5% for one very weak scatterer). On 28 impurities' places, about twice as many fresh starts of the same kinds found nothing lower by more than about 0.01 eV, but other kinds of start often did. The functionals' spread is no bound on the error. Every guest between the sites also had a separate search, which began with it in a host atom's place. That found a lower form for about one in twelve, all in compounds, and their records give that form or tell of it. About half of all the guests between the sites also had a wider search in VASP, which led to a form lower than ours for about 4% of them, so some of the rest probably have one too. Where H, B, C, N, O, F, P, S, Cl or Ar stands for a host atom, it was also searched from farther off that site. That found a lower form or pair at about one site in five, as their records say. Other guests had that search only in a few roomy hosts. About 600 of the searched sites also had a wider search in VASP, which led to a still lower form or pair at about 4% of them, so some of the rest probably have one too.", "lab check": "This method passed its lab check on elemental metals. The main method differed from the measured residual resistivities of 67 solutes and vacancies, in 12 elemental metals, by 30% on average, where our limit for passing is 35%. The 6 vacancies were off by a factor of 1.6 on average (5 too high), and the 12 solutes in cobalt by a factor of 1.6 on average (11 too low). The worst was a magnetic solute, too low by a factor of 4.9 in r²SCAN, but within a quarter in three other functionals. The main method differed from 6 less certain values, among them Ru's only two, by a factor of 2.3 on average. We found no measurement for Rh, Ir or a compound.", "host": {"formula": "PtSi", "structure": "MnP type", "space group": "Pnma (62)", "a, b and c in PBEsol, Å": [5.58, 3.608, 5.919], "note": "In r²SCAN this crystal distorted by about 0.1 Å throughout its point defects' cells, so PBEsol relaxes it, and the other functionals only take that structure. In our separate runs the perfect crystal also has imaginary harmonic phonons in r²SCAN and RPBE, and very slight ones in PBEsol, though they hadn't converged with their meshes."}, "defects": [{"defect": "O between the sites", "the added resistivity in the dilute limit, in µΩ·cm per at.%, as a mean over directions": {"PBEsol": 40.2, "r²SCAN": 40.3, "RPBE": 40.6, "LAK": 40.9}, "the methods' range, as % of their mean": 2, "that resistivity along each axis, in PBEsol": {"a": 30.2, "b": 37.6, "c": 52.9}, "that resistivity from the small cell, in PBEsol": {"relaxed": 39.1, "relaxed, with spin–orbit coupling": 42.2}, "the relaxed defect, in PBEsol": {"nearest atoms' distances from it, Å (and those of their sites in the perfect crystal)": ["1 Si at 1.65 (1.32)", "1 Si at 1.70 (1.66)"], "largest move of a host atom, Å": 0.52, "swelling of the crystal at a fixed number of sites, Å³, from the stress": 13.0, "Bader charge, e": -1.6, "host atoms' median Bader charges, e": {"Si": 1.14, "Pt": -1.14}}, "search": {"starts": 8, "of which ended in this form": 1, "next lowest ends, in PBEsol": [{"eV higher, in the large cell": 0.01, "nearest atoms": {"Si": 2}, "shortest distance, Å": 1.66}, {"eV higher, in the large cell": 0.22, "nearest atoms": {"Si": 3}, "shortest distance, Å": 1.74}, {"eV higher, in the small cell": 0.81, "nearest atoms": {"Si": 2}, "shortest distance, Å": 1.69}]}, "doubts": ["Some of these results are doubtful; see the notes after them."], "notes_on_the_results": {"doubts": ["Even the large cell's outer half moves by 0.05 Å (rms), where under 0.01 is usual, so the defect's resistivity and energy may depend on the cell.", "Another form lies within 0.04 eV, and may be the real one."]}}, {"defect": "O bound to a vacancy on the Si site", "the added resistivity in the dilute limit, in µΩ·cm per at.%, as a mean over directions": {"PBEsol": 49.2, "r²SCAN": 49.3, "RPBE": 51.1, "LAK": 50.6}, "the methods' range, as % of their mean": 4, "that resistivity along each axis, in PBEsol": {"a": 41.5, "b": 44.6, "c": 61.5}, "that resistivity from the small cell, in PBEsol": {"relaxed": 52.3, "with the host's atoms left on their sites": 36.6, "relaxed, with spin–orbit coupling": 56.7}, "the relaxed defect, in PBEsol": {"nearest atoms' distances from it, Å (and those of their sites in the perfect crystal)": ["2 Si at 1.72 (2.13)"], "largest move of a host atom, Å": 0.57, "distance from the site's middle, Å": 1.1, "swelling of the crystal at a fixed number of sites, Å³, from the stress": -0.1, "Bader charge, e": -1.55, "host atoms' median Bader charges, e": {"Si": 1.13, "Pt": -1.13}}, "search": {"starts": 8, "of which ended in this form": 1, "next lowest ends, in PBEsol": [{"eV higher, in the large cell": 0.18, "nearest atoms": {"Si": 1}, "shortest distance, Å": 1.65}, {"eV higher, in the small cell": 0.49, "nearest atoms": {"Si": 1}, "shortest distance, Å": 1.64}, {"eV higher, in the small cell": 1.07, "nearest atoms": {"Pt": 3}, "shortest distance, Å": 2.1}]}, "doubts": ["Some of these results are doubtful; see the notes after them."], "notes_on_the_results": {"doubts": ["Even the large cell's outer half moves by 0.03 Å (rms), where under 0.01 is usual, so the defect's resistivity and energy may depend on the cell.", "In PBEsol it's only metastable, since the same atoms are 0.85 eV lower as a pair: O at a vacancy of Pt, near Pt on the Si site."]}}, {"defect": "O bound to a vacancy on the Pt site", "the added resistivity in the dilute limit, in µΩ·cm per at.%, as a mean over directions": {"PBEsol": 35.6, "r²SCAN": 35.3, "RPBE": 36.2, "LAK": 35.7}, "the methods' range, as % of their mean": 3, "that resistivity along each axis, in PBEsol": {"a": 29.8, "b": 34.2, "c": 42.8}, "that resistivity from the small cell, in PBEsol": {"relaxed": 33.4, "with the host's atoms left on their sites": 25.1, "relaxed, with spin–orbit coupling": 35.9}, "the relaxed defect, in PBEsol": {"nearest atoms' distances from it, Å (and those of their sites in the perfect crystal)": ["1 Si at 1.75 (1.57)", "2 Si at 1.80 (2.02)"], "largest move of a host atom, Å": 0.3, "distance from the site's middle, Å": 1.2, "swelling of the crystal at a fixed number of sites, Å³, from the stress": -2.6, "Bader charge, e": -1.73, "host atoms' median Bader charges, e": {"Si": 1.12, "Pt": -1.12}}, "search": {"starts": 8, "of which ended in this form": 2, "next lowest ends, in PBEsol": [{"eV higher, in the small cell": 0.31, "nearest atoms": {"Si": 3}, "shortest distance, Å": 1.74}, {"eV higher, in the small cell": 1.21, "nearest atoms": {"Si": 2}, "shortest distance, Å": 1.68}, {"eV higher, in the small cell": 1.68, "nearest atoms": {"Si": 3}, "shortest distance, Å": 1.82}]}}], "lower pairs": [{"defect": "O at a vacancy of Pt, near Pt on the Si site", "the added resistivity in the dilute limit, in µΩ·cm per at.%, as a mean over directions": {"PBEsol": 53.4, "r²SCAN": 53.1, "RPBE": 55.0, "LAK": 54.2}, "the methods' range, as % of their mean": 4, "its energy less that of O bound to a vacancy on the Si site, which has the same atoms, eV": {"PBEsol": -0.85, "r²SCAN": -0.82, "RPBE": -0.67}, "that resistivity along each axis, in PBEsol": {"a": 49.9, "b": 49.1, "c": 61.2}, "that resistivity from the small cell, in PBEsol": {"relaxed": 52.9, "relaxed, with spin–orbit coupling": 57.6}, "the relaxed defect, in PBEsol": {"nearest atoms' distances from it, Å (and those of their sites in the perfect crystal)": ["1 Si at 1.73 (1.60)", "2 Si at 1.80 (1.97)"], "largest move of a host atom, Å": 2.05, "distance from the site's middle, Å": 3.3, "its distance from the nearest site, which is Pt's, Å": 1.27, "host atoms that moved over 1 Å": ["Pt by 2.05 Å, to 0.42 Å from the nearest site, which is Si's"], "swelling of the crystal at a fixed number of sites, Å³, from the stress": -0.6, "Bader charge, e": -1.72, "host atoms' median Bader charges, e": {"Si": 1.13, "Pt": -1.12}}, "search": {"starts": 9, "of which ended in this form": 2}, "doubts": ["Some of these results are doubtful; see the notes after them."], "notes_on_the_results": {"doubts": ["Its PBEsol energy of formation is about 0.3 eV lower than in the small cell, and so may not have converged.", "Even the large cell's outer half moves by 0.04 Å (rms), where under 0.01 is usual, so the defect's resistivity and energy may depend on the cell."]}}], "where it sits": {"about": "Each place's energy over the lowest one's, in eV, with any host atom that it replaces returned to the crystal. Vibrations are left out, and this doesn't say how much dissolves. Those of the lower pairs that have a displaced host atom are left out of all this, and can be the lowest near a bound. The energies depend on the host's chemical potentials, and are given at the two outer bounds, where one of its own point defects costs nothing. A compound that forms a second phase first can stop an eV or more short of either. A functional is left out if those defects lack it, or if in it they would form by themselves. A place that is lowest at both bounds is lowest at any composition, and otherwise these don't settle it.", "at the bound that is rich in Pt": {"between the sites": {"PBEsol": 1.41, "r²SCAN": 1.62, "RPBE": 1.46}, "bound to a vacancy on the Si site": {"PBEsol": 1.28, "r²SCAN": 1.74, "RPBE": 1.46}, "bound to a vacancy on the Pt site": {"PBEsol": 0.0, "r²SCAN": 0.0, "RPBE": 0.0}}, "at the bound that is rich in Si": {"between the sites": {"PBEsol": 2.37, "r²SCAN": 2.18, "RPBE": 2.04}, "bound to a vacancy on the Si site": {"PBEsol": 3.2, "r²SCAN": 2.85, "RPBE": 2.61}, "bound to a vacancy on the Pt site": {"PBEsol": 0.0, "r²SCAN": 0.0, "RPBE": 0.0}}, "halfway between those": {"between the sites": {"PBEsol": 1.89, "r²SCAN": 1.9, "RPBE": 1.75}, "bound to a vacancy on the Si site": {"PBEsol": 2.24, "r²SCAN": 2.29, "RPBE": 2.04}, "bound to a vacancy on the Pt site": {"PBEsol": 0.0, "r²SCAN": 0.0, "RPBE": 0.0}}}, "series": ["The resistivity of O between the sites in conductors for wiring", "The resistivity of foreign atoms between the sites of PtSi", "The resistivity of O in place of an atom in conductors for wiring", "The resistivity of foreign atoms on the Si site of PtSi", "The resistivity of foreign atoms on the Pt site of PtSi", "The resistivity of O paired with a vacancy or a displaced atom in conductors for wiring"], "structures, in PBEsol": {"crystal": {"primitive vectors, Å": [[0.0, -3.6078, 0.0], [-5.5804, 0.0, 0.0], [0.0, 0.0, -5.9187]], "atoms, Å": ["Si -1.7996 -2.7058 -2.4607", "Si -3.7808 -0.9019 -3.4579", "Si -4.5898 -2.7058 -0.4986", "Si -0.9906 -0.9019 -5.42", "Pt -2.8051 -2.7058 -4.7822", "Pt -2.7753 -0.9019 -1.1365", "Pt -0.0149 -2.7058 -4.0958", "Pt -5.5654 -0.9019 -1.8229"], "supercell, in primitive vectors": [[-3, 2, 0], [-3, -2, 0], [3, 0, 2]]}, "O between the sites": {"place in the crystal, Å": [-5.532, 3.591, -0.449], "nearest atoms, from there": ["O 0 0 0", "Si 0.937 1.337 0.252", "Si -1.126 -0.733 1.036", "Pt -0.152 -1.195 -1.752", "Pt -0.074 1.176 2.507", "Si 0.99 -2.646 -0.132", "Si -1.845 0.837 -2.026", "Pt -2.856 -0.963 -0.677", "Pt 2.863 -1.006 -0.675", "Si -1.082 2.789 0.999", "Pt -0.026 2.855 -1.372", "Pt 2.791 0.848 1.623", "Pt -0.079 -2.512 2.203", "Pt -2.87 0.847 1.605", "Si 1.743 -0.899 2.899", "Si 1.82 -0.899 -2.948", "Pt -0.069 0.934 -3.66", "Pt 2.781 2.621 -0.688", "Pt -2.814 2.636 -0.683", "Si -1.909 -2.775 -2.062", "Pt 2.72 -2.767 1.589", "Si 3.718 0.837 -2.006", "Pt -2.865 -2.797 1.592", "Si 1.722 2.679 -3.01", "Si 1.792 2.712 2.985", "Si -1.926 0.889 3.947"]}, "O bound to a vacancy on the Si site": {"place of the site that lost its atom, Å": [-1.8, -2.706, -2.461], "nearest atoms, from there": ["O -1.006 0 -0.439", "Si -1.867 -1.433 -0.86", "Si -1.867 1.433 -0.86", "Pt 1.909 0 -1.719", "Pt 1.802 1.845 0.638", "Pt 1.802 -1.845 0.638", "Pt -1.077 -1.953 1.514", "Pt -1.077 1.953 1.514", "Pt -0.757 0 -2.838", "Si 2.721 0 1.896", "Si -2.749 0 1.976", "Si -0.019 -3.481 0.011", "Si -0.019 3.481 0.011", "Si 0.815 1.775 2.913", "Si 0.815 -1.775 2.913", "Si 0.847 -1.793 -2.977", "Si 0.847 1.793 -2.977", "Pt -1.011 0 3.656", "Si 3.577 1.779 -1.004", "Si 3.577 -1.779 -1.004", "Pt -1.041 -3.323 -2.253", "Pt -1.041 3.323 -2.253", "Pt -3.843 0 -1.642", "Pt -3.769 -1.794 0.626", "Pt -3.769 1.794 0.626", "Pt 1.767 -3.625 -1.638", "Pt 1.767 3.625 -1.638"]}, "O bound to a vacancy on the Pt site": {"place in the crystal, Å": [-2.805, -2.706, -4.782], "nearest atoms, from there": ["O -0.085 0 1.198", "Si -1.03 -1.53 1.253", "Si -1.03 1.53 1.253", "Si -1.692 0 -1.557", "Si 1.825 -1.763 -0.615", "Si 1.825 1.763 -0.615", "Si 1.17 0 2.417", "Pt 0.025 1.694 -2.277", "Pt 0.025 -1.694 -2.277", "Pt 2.855 0 0.658", "Pt -2.878 0 0.598", "Pt -0.032 -3.311 0.032", "Pt -0.032 3.311 0.032", "Si 1.035 0 -3.624", "Pt 0.046 -1.809 3.683", "Pt 0.046 1.809 3.683", "Si 3.827 0 -1.645", "Si -3.788 1.853 -0.666", "Si -3.788 -1.853 -0.666", "Si -1.79 3.578 -1.63", "Si -1.79 -3.578 -1.63", "Si 0.983 -3.571 2.303", "Si 0.983 3.571 2.303", "Pt -2.732 -1.793 2.924", "Pt -2.732 1.793 2.924", "Pt -2.764 1.792 -2.963", "Pt -2.764 -1.792 -2.963"]}, "O at a vacancy of Pt, near Pt on the Si site": {"place of the site that lost its atom, Å": [-1.8, -2.706, -2.461], "nearest atoms, from there": ["Pt 0.165 0 -0.385", "Pt -1.046 -1.9 1.411", "Pt -1.046 1.9 1.411", "Pt 1.874 1.831 0.691", "Pt 1.874 -1.831 0.691", "Si -1.922 -1.742 -0.912", "Si -1.922 1.742 -0.912", "Si 0.581 -1.402 -2.409", "Si 0.581 1.402 -2.409", "Pt -1.429 0 -2.488", "O 1.597 0 -2.887", "Si -2.745 0 1.919", "Si 2.753 0 1.918", "Si 0.802 1.789 2.922", "Si 0.802 -1.789 2.922", "Si 0.007 -3.571 0.031", "Si 0.007 3.571 0.031", "Pt -1.008 0 3.606", "Pt 1.78 -3.364 -1.666", "Pt 1.78 3.364 -1.666", "Si 3.616 1.775 -1.022", "Si 3.616 -1.775 -1.022", "Pt -3.799 -1.797 0.618", "Pt -3.799 1.797 0.618", "Pt -3.997 0 -1.661", "Pt -1.012 -3.63 -2.273", "Pt -1.012 3.63 -2.273", "Si 2.871 0 -4.052", "Pt 4.596 0 -2.311", "Si 0.115 0 -5.827", "Pt 1.903 -1.817 -5.39", "Pt 1.903 1.817 -5.39"]}}, "run_times": ["PBEsol relaxation of the perfect crystal in our DFT code (8 atoms): 22 s on 8 vCPUs (AMD EPYC).", "PBEsol relaxations from several starts, without symmetry, in our DFT code, 7 runs (64 to 65 atoms): 138 to 2,532 s each on 16 vCPUs (AMD EPYC, AMD EPYC 9755, Intel Xeon).", "PBEsol relaxation in our DFT code, in which at least one calculation stopped for want of memory, 5 runs: 570 to 1,612 s each on 16 vCPUs (AMD EPYC, Intel Xeon).", "PBEsol relaxation in our DFT code, 5 runs (192 to 193 atoms): 25 to 55 s each on one H100.", "PBEsol relaxation in our DFT code, 3 runs (192 to 193 atoms): 395 to 1,113 s each on 16 vCPUs (AMD EPYC, Intel Xeon).", "PBEsol search for lower electronic states in our DFT code, 4 runs (64 to 65 atoms): 129 to 1,010 s each on 16 vCPUs (AMD EPYC, Intel Xeon).", "r²SCAN stresses of the perfect crystal, for its volume, in our DFT code (8 atoms): 45 s on 8 vCPUs (AMD EPYC).", "r²SCAN search for lower electronic states in our DFT code, 4 runs (64 to 65 atoms): 261 to 895 s each on 16 vCPUs (AMD EPYC, Intel Xeon, Intel Xeon 6975P-C).", "RPBE stresses of the perfect crystal, for its volume, in our DFT code (8 atoms): 37 s on 8 vCPUs (AMD EPYC).", "RPBE search for lower electronic states in our DFT code, 4 runs (64 to 65 atoms): 310 to 420 s each on 16 vCPUs (AMD EPYC, Intel Xeon, Intel Xeon 6975P-C).", "PBEsol residual resistivity in our DFT code, in which at least one calculation stopped for want of memory: 1,078 s on 16 vCPUs (Intel Xeon).", "PBEsol residual resistivity in our DFT code (193 atoms): 36 s on one H100.", "r²SCAN residual resistivity in our DFT code, 4 runs (192 to 193 atoms): 376 to 828 s each on 16 vCPUs (AMD EPYC, Intel Xeon).", "RPBE residual resistivity in our DFT code, in which at least one calculation stopped for want of memory, 4 runs: 324 to 810 s each on 16 vCPUs (AMD EPYC, Intel Xeon).", "RPBE residual resistivity in our DFT code, 4 runs (192 to 193 atoms): 22 to 30 s each on one H100.", "LAK stresses of the perfect crystal, for its volume, in our DFT code (8 atoms): 73 s on 8 vCPUs (Intel Xeon).", "LAK residual resistivity in our DFT code, in which at least one calculation stopped for want of memory, 4 runs: 244 to 657 s each on 16 vCPUs (AMD EPYC, Intel Xeon Platinum 8488C).", "LAK residual resistivity in our DFT code, 4 runs (192 to 193 atoms): 30 to 41 s each on one H100.", "PBEsol residual resistivity in our DFT code, 9 runs (64 to 192 atoms): 85 to 851 s each on 16 vCPUs (AMD EPYC, Intel Xeon 6975P-C).", "PBEsol+SOC residual resistivity in our DFT code, in which at least one calculation stopped for want of memory, 2 runs: 396 to 464 s each on 16 vCPUs (AMD EPYC).", "PBEsol+SOC residual resistivity in our DFT code, 2 runs (64 to 65 atoms): 33 to 36 s each on one H100.", "PBEsol single point on the perfect supercell in our DFT code, 2 runs (64 to 192 atoms): 10 to 32 s each on 16 vCPUs (AMD EPYC).", "r²SCAN single point on the perfect supercell in our DFT code (192 atoms): 41 s on 16 vCPUs (AMD EPYC).", "RPBE single point on the perfect supercell in our DFT code (192 atoms): 35 s on 16 vCPUs (AMD EPYC).", "PBEsol stresses of the perfect crystal, for its volume, in our DFT code (8 atoms): 42 s on 8 vCPUs (AMD EPYC).", "PBEsol+SOC residual resistivity in our DFT code, 2 runs (64 atoms): 732 to 1,245 s each on 16 vCPUs (Intel Xeon)."]}